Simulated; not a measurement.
{"property": "capture of carriers at a defect's level", "host": "wurtzite GaN", "formula": "GaN", "space_group": "P6_3mc", "defect": "Be on a site of Ga next to Mn on a site of Ga", "symbol": "Be_Ga–Mn_Ga", "level": "(0/-1)", "series": ["Capture at the levels of Be_Ga–Mn_Ga in wurtzite GaN", "Capture at the (0/-1) level of Be_Ga in wurtzite GaN, alone and with a neighbouring defect", "Capture at the (0/-1) level of Mn_Ga in wurtzite GaN, alone and with a neighbouring defect"], "method": "Every value is calculated by DFT, and not measured, in our plane-wave PAW DFT code. Each is under its method's name: the screened hybrid HSE06; DD-r²SCAN, which is r²SCAN with a share of 1/ε∞ = 0.184 of unscreened exact exchange; the middle-range hybrid HISS; or plain r²SCAN, whose gap is too narrow. The cell has 156 sites, on r²SCAN's lattice, with one mean-value k-point and smooth cutoffs centred on 480 eV (HSE06 and HISS) and 510 eV (DD-r²SCAN and r²SCAN). Each charge's start came from a search of many sites, shapes and spins in r²SCAN and HSE06, on an earlier build. HSE06 relaxed those starts. To find two states that a downhill path joins, one charge's structure is then given the other charge and relaxed. Each method relaxed both states at those spins, and followed each along the line through the minima, with closed shells kept unpolarised. Lower electronic states were searched for at both minima's structures, and not at the other points. The points take a looser SCF tolerance than the default, which moved a test's energy by under 0.2 meV. Where the carrier leaves its orbital on the defect, the difference of the two curves is extended as a straight line. Levels have Kumagai and Oba's correction (Phys. Rev. B 89, 195205), and count from that method's own band edges. The ions beyond the cell are added, as a second vibration that a point charge displaces, to the relaxation energies, Huang–Rhys factors, light, barriers and cross-sections. Cross-sections follow Alkauskas, Yan and Van de Walle (Phys. Rev. B 90, 075202), on each method's anharmonic curves. All take HSE06's electron–phonon coupling with the bands within 26 meV of the edge, uncorrected for the cell's charge, and a point charge's Sommerfeld factor at HSE06's harmonic mean mass. That analysis is by our own code. There is no spin–orbit coupling, dispersion term, vibrational entropy or narrowing of the gap by vibrations.", "lab_check": {"result": "This kind missed most of the marks that were set before it was compared with measurements. Only its levels passed. The figures are HSE06's, mostly for Si, Ge and GaN, and no gate oxide or silicon nitride was checked.", "levels": "Passed in HSE06 and DD-r²SCAN, and missed in the other two. 55 of 57 were found, and missed by 0.13 eV on average (10% of the gap), and by up to 0.67. DD-r²SCAN's missed by 0.13, HISS's by 0.18 and r²SCAN's by 0.28. Differences within a host missed by 0.14 eV, which is 90% of their mean size, though those over 0.2 eV had the right sign in 93% of pairs. The only three in oxides (Ga₂O₃ and ZnO) were all about 0.4 eV too shallow (34 to 71% of their depth). HSE06's gaps of GaN and AlN are 8% too narrow, and the other hybrids' 5 to 16% too wide. Oxides' gaps may be further off.", "relaxation_energies": "Missed. 20 were too large by 0.17 eV on average (53% of the measured mean), as an offset and not a factor, and the other hybrids' were larger still. In GaN about 0.07 eV of that comes from how the measured ones are defined. Changes within a host were good to 28%, and those over 0.1 eV had the right sign in 96% of pairs. Ten phonon energies were 37% too low, largely as they leave out the ions beyond the cell.", "light": "Missed. All 16 energies were too low, by 0.45 eV on average (17%; DD-r²SCAN's missed by 12% and HISS's by 11%) and by up to 1.3 in ZnO, though changes over 0.2 eV within a host all had the right sign. Ten widths in GaN were within 11% on average, but their order was unreliable.", "cross_sections": "Missed badly. 30 of 44 got a value. The 16 that release under three times their relaxation energy were off by a median factor of 10, and by up to 10⁵. The other 14 were off by a median factor of about 6,000, and by up to 10¹⁰ or more, nearly all too low, as were all 7 at attractive centres.", "barriers": "Missed. The cross-sections' own had a value for only 11, which missed by 0.02 eV on average, or as much as their size. Of the 16 classical barriers on the curves, 8 were under 0.1 eV, and the rest were 0.12 to 2.3 eV. So a high barrier or a small cross-section here doesn't show that the real capture is slow."}, "known_error": "A random sample, of 69 levels of 25 defects, was repeated in HSE06 in a cell about twice as large, at one k-point. In gaps over 2 eV the levels moved by 0.3% of the gap on average, the relaxation energies by 1.5% of their mean and the barriers by 5% of theirs. In narrower gaps those were 1.3%, 7% and 27%, the last mostly in a few cases. Cross-sections typically moved under twofold, but at worst by over 10⁵ (in Ge). By the later, fuller set of those repeats, about one in nine distances between the minima, and one in seven Huang–Rhys factors, moved by 10% or more. Searching 26 crossings in all coordinates changed their barriers by about 20% of their mean, and lowered 5 by over 0.1 eV. In a small cell, VASP's HSE06 repeated 172 sums of the two relaxation energies to 0.3% of their mean in the wider gaps, and to 0.5% in the narrower. In one more it ended in another electronic state, and was 55% higher. A barrier that rests on an extended curve is rough. Searching 61 defects again, with three times the random moves, found a lower state at 7 of their 183 stable charges (4%).", "definitions": "Q is the mass-weighted distance along the straight line from the higher charge's minimum (x = 0) to the lower's (x = 1). A charge's relaxation energy is its energy at the other's structure above its own minimum. Its phonon energy is from the cell's curvature along Q about that minimum, and its Huang–Rhys factor counts the phonons in its relaxation. A barrier on the curves is the least classical energy at which the two states meet, with the carrier at its band's edge. Tunnelling or a crossing off the line can make a real activation energy far lower, and a repulsive centre's field adds to it. Marcus's is (released − λ)²/4λ, for the mean relaxation energy λ, where the two are within twofold. A capture is inverted if it releases more than the final charge's relaxation energy. Light's energies are vertical ones, between the level and that band's edge. They're given where they lie in the gap and both charges keep the carrier on the defect, and don't show that it glows. A width is at half height, for a Gaussian. It takes one vibration along the line for all those in the cell, and so is narrower than they would give wherever soft and stiff ones both take part. A cross-section is for direct capture by many phonons alone, into one final structure, and is the coefficient over √(3kT/m), with the density-of-states mass. It leaves out capture through excited or hydrogen-like states, other vibrations, Auger capture and light, so a real one can be far larger. The carrier is taken to be in its band, though many oxides trap holes by themselves. A host's atom between the sites, with an empty site beside it, has sometimes just swung aside by about 1 Å, with its bonds whole. A small v is a vacancy.", "band_gap_eV": {"HSE06": 3.21, "DD-r²SCAN": 3.69, "HISS": 4.06, "r²SCAN": 2.36}, "level_above_valence_band_eV": {"HSE06": 1.32, "DD-r²SCAN": 1.48, "HISS": 1.36, "r²SCAN": 1.23}, "distance_between_the_minima_u½Å": {"HSE06": 1.57, "DD-r²SCAN": 1.52, "HISS": 1.95, "r²SCAN": 1.42}, "longest_move_of_an_atom_Å": {"HSE06": 0.21, "DD-r²SCAN": 0.19, "HISS": 0.29, "r²SCAN": 0.17}, "part_of_each_relaxation_energy_from_ions_beyond_the_cell_eV": 0.14, "states": [{"charge": 0, "net_spin_μB": 3, "structure_in_HSE06": "One Mn lies on a 4-fold site of Ga, with 4 N at 1.80 to 1.96 Å. One Be lies on a 4-fold site of Ga, with 4 N at 1.76 to 2.18 Å. Those two atoms are 3.28 Å apart.", "relaxation_energy_eV": {"HSE06": 0.63, "DD-r²SCAN": 0.61, "HISS": 0.65, "r²SCAN": 0.58}, "phonon_energy_meV": {"HSE06": 42, "DD-r²SCAN": 43, "HISS": 37, "r²SCAN": 44}, "Huang_Rhys_factor": {"HSE06": 13.0, "DD-r²SCAN": 12.0, "HISS": 15.0, "r²SCAN": 11.0}}, {"charge": -1, "net_spin_μB": 4, "structure_in_HSE06": "One Mn lies on a 4-fold site of Ga, with 4 N at 1.92 to 2.04 Å. One Be lies on a 4-fold site of Ga, with 4 N at 1.82 to 1.83 Å. Those two atoms are 3.13 Å apart.", "relaxation_energy_eV": {"HSE06": 0.8, "DD-r²SCAN": 0.78, "HISS": 0.92, "r²SCAN": 0.69}, "phonon_energy_meV": {"HSE06": 52, "DD-r²SCAN": 52, "HISS": 50, "r²SCAN": 50}, "Huang_Rhys_factor": {"HSE06": 14.0, "DD-r²SCAN": 14.0, "HISS": 17.0, "r²SCAN": 12.0}}], "electron_capture": {"reaction": "Be_Ga–Mn_Ga(0) + e⁻ → Be_Ga–Mn_Ga(-1)", "centre": "neutral", "energy_released_eV": {"HSE06": 1.89, "DD-r²SCAN": 2.21, "HISS": 2.7, "r²SCAN": 1.13}, "barrier_rests_on_an_extended_curve_in": "HSE06, DD-r²SCAN, HISS and r²SCAN", "barrier_on_the_curves_eV": {"HSE06": 0.43, "DD-r²SCAN": 0.7, "HISS": 1.11, "r²SCAN": 0.07}, "Marcus's_barrier_eV": {"HSE06": 0.48, "DD-r²SCAN": 0.83, "HISS": 1.17, "r²SCAN": 0.1}, "emitted_light_eV": {"HSE06": 1.09, "DD-r²SCAN": 1.43, "HISS": 1.78, "r²SCAN": 0.45}, "its_width_at_0_K_eV": {"HSE06": 0.48, "DD-r²SCAN": 0.49, "HISS": 0.48}, "absorbed_light_that_frees_the_carrier_eV": {"HSE06": 2.53, "DD-r²SCAN": 2.82, "HISS": 3.35, "r²SCAN": 1.72}, "doubts_on_the_cross_section": "The coupling is that of one of several orbitals of nearly the same energy, so the carrier's own may differ.", "direct_multiphonon_cross_section_at_300_K_cm²": {"HSE06": 1.2e-19, "DD-r²SCAN": 9.9e-22, "HISS": 1.8e-24, "r²SCAN": 9.1e-17}, "its_range_among_the_hybrids_in_decades": 4.8, "in_HSE06": {"coupling_eV_per_u½Å": 0.013, "coupling_taken_at": "Be_Ga–Mn_Ga(-1)", "Sommerfeld_factor_at_300_K": 1.0, "coefficient_at_300_K_cm³_per_s": 3e-12, "cross_section_cm²": {"150 K": 4.6e-20, "450 K": 3.7e-19}, "its_activation_energy_near_300_K_eV": 0.06}}, "hole_capture": {"reaction": "Be_Ga–Mn_Ga(-1) + h⁺ → Be_Ga–Mn_Ga(0)", "centre": "attractive", "energy_released_eV": {"HSE06": 1.32, "DD-r²SCAN": 1.48, "HISS": 1.36, "r²SCAN": 1.23}, "barrier_rests_on_an_extended_curve_in": "HSE06, DD-r²SCAN, HISS and r²SCAN", "barrier_on_the_curves_eV": {"HSE06": 0.3, "DD-r²SCAN": 0.49, "HISS": 0.38, "r²SCAN": 0.25}, "Marcus's_barrier_eV": {"HSE06": 0.13, "DD-r²SCAN": 0.22, "HISS": 0.1, "r²SCAN": 0.14}, "emitted_light_eV": {"HSE06": 0.69, "DD-r²SCAN": 0.87, "HISS": 0.71, "r²SCAN": 0.65}, "its_width_at_0_K_eV": {"HSE06": 0.39, "DD-r²SCAN": 0.39, "HISS": 0.37, "r²SCAN": 0.39}, "absorbed_light_that_frees_the_carrier_eV": {"HSE06": 2.13, "DD-r²SCAN": 2.26, "HISS": 2.27, "r²SCAN": 1.92}, "doubts_on_the_cross_section": "An attractive centre often captures much faster through its hydrogen-like states.", "direct_multiphonon_cross_section_at_300_K_cm²": {"HSE06": 1.4e-15, "DD-r²SCAN": 9.6e-17, "HISS": 8.4e-16, "r²SCAN": 2.1e-15}, "its_range_among_the_hybrids_in_decades": 1.2, "in_HSE06": {"coupling_eV_per_u½Å": 0.045, "coupling_taken_at": "Be_Ga–Mn_Ga(0)", "Sommerfeld_factor_at_300_K": 12.0, "coefficient_at_300_K_cm³_per_s": 1.4e-08, "cross_section_cm²": {"150 K": 1.8e-15, "450 K": 1.7e-15}, "its_activation_energy_near_300_K_eV": 0.0}}, "agreement_between_methods": {"the_level_lies": {"in the gap's lower half": "HSE06, DD-r²SCAN and HISS", "in the gap's upper half": "r²SCAN"}, "the_lower_barrier_on_the_curves_is": {"the hole's": "HSE06, DD-r²SCAN and HISS", "the electron's": "r²SCAN"}, "the_electron's_capture_is": {"inverted": "HSE06, DD-r²SCAN, HISS and r²SCAN"}, "the_hole's_capture_is": {"inverted": "HSE06, DD-r²SCAN, HISS and r²SCAN"}, "range_of_λ_among_the_hybrids_as_percent_of_its_mean": 12}, "atoms_in_HSE06": {"orbital_that_takes_the_carrier": "By Löwdin's projections at x = 0.5 and one k-point, which can make like atoms differ, it has 37% on Mn1 (mostly d), 20% on N5 (mostly p), 10% on N6 (mostly p), 8% on N4 (mostly p) and 8% on N7 (mostly p), and 2% on the half of the atoms that is furthest from the defect.", "bonds_and_near_distances_that_change_most_Å_from_0_to_-1": ["N4–Be1 2.178 → 1.831", "N4–Mn1 1.803 → 1.916", "N6–Mn1 1.946 → 2.036", "N5–Mn1 1.861 → 1.951", "N7–Mn1 1.956 → 2.037", "N2–Be1 1.760 → 1.820"], "columns": "atom | place at x = 0, in Å from the defect's middle | move to x = 1, in Å | moments at x = 0 and 1, in μB | Bader charges likewise", "nearest_atoms": ["Mn1 | -0.86 -0.50 -1.30 | 0.02 0.01 0.02 | 2.96 3.69 | 1.65 1.55", "Be1 | 0.86 0.50 1.30 | -0.12 -0.07 -0.04 | 0.00 0.01 | 1.72 1.72", "N1 | 2.21 -0.44 0.67 | 0.01 -0.01 0.00 | 0.00 0.00 | -1.82 -1.80", "N2 | 0.72 2.13 0.67 | -0.01 0.01 0.00 | 0.00 0.00 | -1.82 -1.80", "N3 | 0.72 0.41 3.07 | -0.01 0.00 0.03 | -0.01 0.00 | -1.82 -1.79", "N4 | -0.89 -0.52 0.50 | 0.14 0.08 0.13 | -0.10 -0.05 | -1.50 -1.67", "N5 | 0.64 0.38 -1.96 | 0.10 0.05 0.01 | -0.06 0.01 | -1.54 -1.64", "N6 | -2.44 0.44 -1.94 | -0.08 -0.01 -0.04 | 0.03 0.08 | -1.63 -1.71", "N7 | -0.85 -2.35 -1.94 | -0.04 -0.06 -0.04 | 0.04 0.08 | -1.64 -1.71"]}, "curves_in_HSE06": {"columns": "x | Q in u½Å | the cell's energy in eV above its own minimum, of Be_Ga–Mn_Ga(0) | of Be_Ga–Mn_Ga(-1). Brackets mark a point that the curve leaves out, as one charge's electrons are changing their state there or before it, and a dash one that wasn't obtained.", "points": ["-2.02 | -3.17 | 2.614 | –", "-1.52 | -2.39 | 1.417 | –", "-1.03 | -1.62 | 0.619 | (2.418)", "-0.52 | -0.82 | 0.152 | 1.405", "0.00 | 0.00 | 0.000 | 0.661", "0.25 | 0.39 | 0.032 | 0.392", "0.50 | 0.78 | 0.126 | 0.183", "0.75 | 1.18 | 0.280 | 0.048", "1.00 | 1.57 | 0.492 | 0.000", "1.43 | 2.25 | (0.971) | 0.168", "1.80 | 2.82 | – | 0.646", "2.13 | 3.34 | – | 1.458", "2.43 | 3.81 | – | 2.673"]}, "repeats": {"HSE06_in_72_sites_at_one_k_point": {"level_above_valence_band_eV": 1.35, "distance_u½Å": 1.48, "relaxation_energies_eV": [0.62, 0.77], "barriers_eV": {"electron": 0.44}, "sum_of_that_cell's_own_two_relaxation_energies_at_those_structures_eV": {"HSE06 in our DFT code": 1.028, "HSE06 in VASP 6.6.1, at 600 eV": 1.022, "the RPA on HSE06's orbitals, in our DFT code, for which one k-point is rough, above all in a narrow gap": 1.106}}, "HSE06_in_312_sites_at_one_k_point": {"level_above_valence_band_eV": 1.32, "distance_u½Å": 1.65, "relaxation_energies_eV": [0.64, 0.82], "barriers_eV": {"electron": 0.42}, "cross_sections_at_300_K_cm²": {"electron": 4.5e-20, "hole": 1.8e-15}}}, "host_crystal": {"primitive_cell_Å": ["3.1839 0.0000 0.0000", "-1.5920 2.7574 0.0000", "0.0000 0.0000 5.1846"], "supercell_matrix": [[3, -1, 1], [-2, -3, 2], [1, -2, -2]], "nearest_image_Å": 12.6, "means_over_directions_in_r²SCAN": {"optical_permittivity": 5.43, "static_permittivity": 9.95, "mean_longitudinal_optical_phonon_meV": 91}, "masses_of_one_band_and_valley_in_HSE06": {"electron": {"density_of_states": 0.2, "harmonic_mean": 0.2}, "hole": {"density_of_states": 1.4, "harmonic_mean": 0.51}}}, "run_times": ["HSE06 relaxation and search for lower electronic states in our DFT code, 3 runs (156 atoms): 37 to 53 s each on one H100.", "HSE06 in our DFT code: both charges' relaxations, the points of both curves, and the searches for lower electronic states, 3 runs (72 to 312 atoms): 168 to 1,032 s each on one H100.", "HSE06 relaxation of the perfect supercell, and band edges in the primitive cell, in our DFT code, 2 runs (156 to 312 atoms): 19 to 22 s each on one H200.", "HSE06 electron–phonon couplings with the band edges in our DFT code, 2 runs (156 to 312 atoms): 175 to 788 s each on one H100.", "DD-r²SCAN in our DFT code: both charges' relaxations, the points of both curves, and the searches for lower electronic states (156 atoms): 352 s on one H100.", "DD-r²SCAN relaxation of the perfect supercell, and band edges in the primitive cell, in our DFT code (156 atoms): 17 s on one H200.", "HISS in our DFT code: both charges' relaxations, the points of both curves, and the searches for lower electronic states (156 atoms): 360 s on one H100.", "HISS relaxation of the perfect supercell, and band edges in the primitive cell, in our DFT code (156 atoms): 28 s on one H200.", "r²SCAN in our DFT code: both charges' relaxations, the points of both curves, and the searches for lower electronic states (156 atoms): 1,357 s on 32 vCPUs (AMD EPYC 9755).", "r²SCAN relaxation of the perfect supercell, and band edges in the primitive cell, in our DFT code (156 atoms): 12 s on one H200.", "HSE06 relaxation of the perfect supercell, and band edges in the primitive cell, in our DFT code (72 atoms): 15 s on one H100.", "two points in the RPA on HSE06's orbitals in our DFT code, in the small cell, 2 runs (72 atoms): 168 to 169 s each on one H100."]}